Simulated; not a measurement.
{"title": "Selective deposition: Mo(C₆H₆)₂ [bis(benzene)molybdenum] on a layer of the inhibitor SiMe₃(NMe₂) [(dimethylamino)trimethylsilane] on amorphous Al₂O₃ with 7.2 OH per nm²", "layer": {"each_molecule_binds_by": "SiMe₃(NMe₂) + H* → SiC₃H₉* + C₂H₇N", "molecules_in_the_full_cell": 3, "molecules_per_nm2": 2.7, "note": "The layer is taken as given here, whether or not it would form and last at a process's temperature."}, "notation": "A star marks what is bound to the surface, and an inhibitor's group is written as its formula in square brackets.", "series": [{"series": "Selective deposition: Mo(C₆H₆)₂ [bis(benzene)molybdenum] on a layer of SiMe₃(NMe₂) [(dimethylamino)trimethylsilane] on each surface", "what_changes": "the surface"}, {"series": "Selective deposition: each precursor on a layer of SiMe₃(NMe₂) [(dimethylamino)trimethylsilane] on amorphous Al₂O₃ with 7.2 OH per nm²", "what_changes": "the precursor"}, {"series": "Selective deposition: Mo(C₆H₆)₂ [bis(benzene)molybdenum] on a layer of each inhibitor on amorphous Al₂O₃ with 7.2 OH per nm²", "what_changes": "the inhibitor"}], "method": {"slab": "The slab was cut from a glass that the learned potential PET-MAD-S 1.6 quenched from the melt, and that r²SCAN+rVV10 relaxed to zero stress. Its lower part is held, and carries three split water molecules. That potential placed the water, and annealed the slab, and r²SCAN+rVV10 then chose among several forms. Learned potentials proposed the layer's packing. For this record DFT relaxed all but the 52 held atoms of the slab's 147 (Al₃₆Si₃C₉H₃₈O₆₁), in a periodic cell of 10.36 by 10.70 Å at 90° (1.11 nm²) that is 32.5 Å high. Those atoms and that height are the full layer's.", "dft": "Plane-wave PAW DFT, with a cutoff of 540 eV (around which the plane waves fade out), the Γ point alone, Gaussian smearing of 0.01 eV and a dipole correction. Each gas is one molecule in a box, at the same cutoff. Structures were converged on r²SCAN+rVV10's own forces, to 0.05 eV/Å, or at worst 0.1, unless a doubt says otherwise, by our optimiser, in which a learned potential only chooses the next point. Each energy is then a single point with a search for lower electronic states, magnetic ones included. The values in HSE06-D3(BJ), optB88-vdW and rev-vdW-DF2 are such single points on r²SCAN+rVV10's structures, and not those methods' own minima or saddles.", "search": "The structures were proposed by the potential PET-MAD (PET-MAD-S 1.6, learned from r²SCAN without spin), with D3(BJ) added. For binding, the whole precursor was dropped on the layer from up to 32 starts, and the lowest were briefly annealed with the layer. A reaction's own start counts as bound too, unless the potential's way in to it has a hump that would hinder it. A lower start behind such a hump is noted, or listed as a reaction if it binds by over 1.8 eV. Each search's energies count from the lowest, in DFT, of a few forms of the layer alone, among them any lower one that it had itself made. These reactions were searched, unless a note says otherwise: the sort that is fastest on the clean face and up to two others, at the roomiest places that the layer leaves, and the likeliest of a few sorts of attack on the inhibitor. For each, the precursor was lowered into the layer from up to 32 starts, held with its bonds half made, and annealed. The lowest structures were climbed to saddles, or scanned along those bonds. Where the top was low, the precursor was also drawn back out by stages, to look for a higher point on its way in. DFT then converged the best path's top and its products, but didn't follow the path between them. A saddle has a negative curvature in DFT along the reacting bonds, and may have soft unstable motions besides. Where none was reached, the top is a structure that springs held, without the springs' energy, which can lie above or below the true saddle. Where the way in has a top too, the values are for the one whose free energy at 500 K is estimated to be higher, and each rate takes whichever is higher by its own method and temperature. A second learned potential also annealed some of the best structures, and its structure is used where DFT found that clearly lower. A lower pose or path, or another reaction altogether, may exist.", "states": "All of these are r²SCAN+rVV10's, unless a key names another method. An atom's number is its place in the cell, and a bonded neighbour is any atom within about 1.3 times the sum of the covalent radii, which at a saddle can be a mere contact. Energies count from the surface before the step, with any arriving gas far away. A slab's gap and edges are those of the whole thin slab at its k-points, surface states and underside included, so they aren't the material's own. The dipole is the whole cell's, and is positive where its positive end is on top. The room above a site is the mean distance to the inhibitors' nearest heavy atom from points 1.5, 3 and 4.5 Å above it, each counted up to 6 Å. Positions are those of the precursor and the atoms that hold it, with the vacuum along +z.", "rates": "Rates are by transition-state theory, from each named method's energies on r²SCAN+rVV10's structures, with a value for each temperature. The spread is the range of the methods' logarithms. rev-vdW-DF2 and optB88-vdW are close kin, so their agreement shows little. Gases are ideal, with their translation, rigid rotation, symmetry number and spin. Estimated vibrations come from a rule of ours, which turns a gas's rigid motions into soft vibrations and is fitted to calculated ones, so their prefactors are only typical ones. On 919 calculated states, most of them outside that fit, it misses the free energy's thermal part by 12% on average (about 13-fold in a rate at 280 °C), and by far more with bulky ligands, so it's shifted to match a like calculated state where there is one. For a bulky precursor that is bonded or reacting on an insulator's layer, that shift instead comes from fits of ours to how tightly its structure is held, made on about 4,000 calculated states. With each face left out in turn, they miss those states' thermal part by 5% on average (about threefold in a rate at 250 °C). They're less sure in the most crowded states, and at a top that is no saddle. Every site is taken to cover 0.2 nm², to match the calculated one, to ignore its neighbours and to trap each molecule that strikes it while it's empty. Desorption follows from that by detailed balance. “At once” marks a constant over kT/h, about 10¹³ s⁻¹, where this theory fails and no spread is given. A reaction's rate is how fast an unreacted site is converted for good, if that were its only reaction. A product can fall back until its by-product leaves, or until a further step uses it up, which is assumed to take a second. Only the time that a site spends unreacted is counted, so a rate can exceed that step's. The rate includes the wait for a molecule, so it can't exceed the collisions, and methods that all reach that limit may still differ on the barrier. Tunnelling, other conformers and a weakly bound molecule's free gliding are left out, so the spread isn't the whole error. These are single steps on an ideal face, and not rates of growth."}, "known_errors": ["This method's transition states missed our check against measurements: r²SCAN+rVV10 put 18 of 19, mostly of small molecules on silicon and metals, lower against the gas than experiments do, and was off by 0.38 eV on average (76% of their mean size, or 3.7 decades in a rate at 250 °C), and rev-vdW-DF2 by 0.30 eV (59%). A second check judged r²SCAN+rVV10's mean errors by pass marks that we fixed beforehand. Its measurements are mostly of small molecules, and its desorptions mostly of weakly bound ones, near 200 K. The 55 free-energy barriers to desorption from metals were 22% off, mostly too high, which passes, but is no better than guessing one value for all (rev-vdW-DF2 was 30% off, mostly too low, and misses). Without Au and Ag r²SCAN+rVV10's error is 32%, which would miss. The 31 on bare oxides and graphite were 18% off, which passes (rev-vdW-DF2 was 29% off, and misses). The 20 prefactors of desorption were 1.5 decades off, mostly too high, which only just passes, but is no better than guessing one value for all. The 16 free-energy barriers to a first reaction on metals were 26% off, mostly too low, which misses (rev-vdW-DF2 was 26% off, mostly too low, and misses). The 14 free-energy barriers to a layer's decomposition on metals were 51% off, mostly too high, which misses, and is no better than guessing one value for all (rev-vdW-DF2 was 50% off, and misses). The worst was four times too high, in a perfect layer that left its fragments no free site, and 3 more layers gave no value. The 10 chances that a precursor reacts at a collision were 4.2 decades off, too high in 8, which misses, and is no better than guessing one value for all (rev-vdW-DF2 was 4.0 decades off, too high in 8, and misses). About half of those references are our estimates from the dose that saturates a face, whereas the calculation is for its best site. The 12 chances that H₂ or CH₄ reacts at a collision with a metal were 1.6 decades off, too high in 12, which passes (rev-vdW-DF2 was 1.0 decades off, too high in 10, and passes). The 43 full layers' densities were 27% off, which misses. On metals the outcome was right for 42 of 43 molecules that react on heating, and 18 of 27 that leave whole, which misses. Another 5 of its slowest cases hadn't ended. No rate was checked for a precursor of Mo, Ru or Hf, on a native oxide, or for any precursor on a layer.", "The layer is one packing in a small periodic cell, on an ideal slab, and a missing molecule repeats in every cell. A real layer has a range of gaps, and boundaries and dirt, and can spread aside to make room. A co-reactant can also change it, as by hydrolysing a silane's remaining ligands. So these numbers don't say whether a real film grows. No barrier in a layer has been checked against a measurement.", "Forty cases on layers were searched again, from another seed and with twice the effort. In r²SCAN+rVV10, 76 bound states moved by 0.06 eV on average (5% of the binding), and three were lower by 0.2 to 0.9 eV. 126 reactions' tops moved by 0.15 eV (13% of their mean distance from the gas's level): 12 were lower by 0.2 to 1.3 eV, and 14 higher by 0.2 to 1.0. So the fastest rate at 250 °C moved over a hundredfold on 17 of 75 faces. Both searches share their potentials and their rules for sites, and can miss the same path.", "Outside the rates, energies are electronic ones, extrapolated to no smearing, with no zero-point, thermal or entropy terms and no spin–orbit coupling. They hold for this slab and coverage, and the slab's size wasn't varied for this case.", "These are calculated steps on ideal slabs, and no forecast of whether or where a film grows, even where the methods agree. A rule that we built on such steps called 22 of 50 published cases of selective deposition rightly (44%), where always saying “no selectivity” gets 25.", "The Al₂O₃ slab isn't in its lowest form. The values here count from the slab as it was prepared, unless they say otherwise."], "doubts": ["This is one patch of 1.1 nm² of one glass, whose sites differ from each other and from other patches'."], "on_the_full_layer": {"doubts": ["Some of these results are doubtful; see the notes after them."], "the_layer_alone": {"room_above_the_roomiest_site_Å": 3.3, "gap_eV": {"r²SCAN+rVV10": 4.08, "HSE06-D3(BJ)": 4.98}, "band_edges_from_the_vacuum_eV": {"r²SCAN+rVV10": {"highest_filled": -6.45, "lowest_empty": -2.37}, "HSE06-D3(BJ)": {"highest_filled": -7.12, "lowest_empty": -2.15}}, "dipole_e_Å": -0.4}, "binding": {"value": {"quantity": "adsorption energy of the whole precursor, which is negative where it binds", "eV": {"r²SCAN+rVV10": -0.63, "HSE06-D3(BJ)": -0.68, "optB88-vdW": -0.82, "rev-vdW-DF2": -0.54}, "agreement": "The slab's 4 methods with dispersion agree on the sign, and span 0.28 eV, or 44% of r²SCAN+rVV10's value."}, "held_by": "no bond or hydrogen bond, going by distances", "shortest_distances_Å": {"its C to an inhibitor's H": 2.71}, "height_of_its_Mo_above_the_undisturbed_layer's_highest_heavy_atom_Å": 1.9, "bader_charge_of_the_bound_molecule_e": 0.01}, "reactions": [{"sort": "loss of its C₆H₆ to the gas", "equation": "Mo(C₆H₆)₂ → Mo(C₆H₆)* + C₆H₆", "outcome": "Its products didn't keep their bonds as DFT relaxed them."}], "not_searched": ["No attack on the inhibitor was searched, since none of the usual sorts suits it and this precursor."], "rates": {"celsius": [150, 250, 350], "gas_pressure_Pa": 10, "log10_collisions_with_a_site_per_second": [4.2, 4.2, 4.1], "the_whole_molecule": {"vibrations": "estimated", "entropy_of_adsorption_J_per_mol_K_at_250_C_and_1_bar": -163, "desorption": {"log10_prefactor_per_second_at_250_C": 16.4, "arrhenius_activation_energy_eV_at_250_C": {"r²SCAN+rVV10": 0.51, "rev-vdW-DF2": 0.43, "optB88-vdW": 0.71, "HSE06-D3(BJ)": 0.56}, "log10_rate_constant_per_second": {"r²SCAN+rVV10": [10.3, 11.5, 12.3], "rev-vdW-DF2": [11.3, 12.3, 12.9], "optB88-vdW": [7.9, 9.6, 10.7], "HSE06-D3(BJ)": [9.7, 11.0, 11.9], "spread": [3.4, 2.7, 2.2]}}, "log10_share_of_sites_taken_if_it_did_not_react": {"r²SCAN+rVV10": [-6.1, -7.3, -8.1], "rev-vdW-DF2": [-7.1, -8.1, -8.8], "optB88-vdW": [-3.7, -5.4, -6.5], "HSE06-D3(BJ)": [-5.5, -6.8, -7.7], "spread": [3.4, 2.7, 2.3]}}}, "notes_on_the_results": {"doubts": ["The relaxation of the free precursor ran out of steps, with a largest force of 0.04 eV/Å.", "No reaction with lasting products was found, which doesn't show that there is none."]}}, "on_the_layer_with_one_molecule_missing": {"doubts": ["Some of these results are doubtful; see the notes after them."], "the_layer_alone": {"room_above_the_roomiest_site_Å": 4.3, "gap_eV": {"r²SCAN+rVV10": 4.16, "HSE06-D3(BJ)": 5.06}, "band_edges_from_the_vacuum_eV": {"r²SCAN+rVV10": {"highest_filled": -6.48, "lowest_empty": -2.32}, "HSE06-D3(BJ)": {"highest_filled": -7.15, "lowest_empty": -2.1}}, "dipole_e_Å": -0.36}, "binding": {"value": {"quantity": "adsorption energy of the whole precursor, which is negative where it binds", "eV": {"r²SCAN+rVV10": -1.0, "HSE06-D3(BJ)": -1.09, "optB88-vdW": -1.18, "rev-vdW-DF2": -0.83}, "agreement": "The slab's 4 methods with dispersion agree on the sign, and span 0.35 eV, or 35% of r²SCAN+rVV10's value."}, "held_by": "no bond or hydrogen bond, going by distances", "shortest_distances_Å": {"its C to the face's Al": 2.94}, "height_of_its_Mo_above_the_undisturbed_layer's_highest_heavy_atom_Å": -0.2, "bader_charge_of_the_bound_molecule_e": 0.04}, "reactions": [{"sort": "loss of its C₆H₆ to the gas", "equation": "Mo(C₆H₆)₂ → Mo(C₆H₆)* + C₆H₆"}], "not_searched": ["No attack on the inhibitor was searched, since none of the usual sorts suits it and this precursor."], "rates": {"celsius": [150, 250, 350], "gas_pressure_Pa": 10, "log10_collisions_with_a_site_per_second": [4.2, 4.2, 4.1], "the_whole_molecule": {"vibrations": "estimated", "entropy_of_adsorption_J_per_mol_K_at_250_C_and_1_bar": -163, "desorption": {"log10_prefactor_per_second_at_250_C": 16.4, "arrhenius_activation_energy_eV_at_250_C": {"r²SCAN+rVV10": 0.89, "rev-vdW-DF2": 0.72, "optB88-vdW": 1.07, "HSE06-D3(BJ)": 0.98}, "log10_rate_constant_per_second": {"r²SCAN+rVV10": [5.8, 7.9, 9.2], "rev-vdW-DF2": [7.8, 9.5, 10.6], "optB88-vdW": [3.7, 6.1, 7.8], "HSE06-D3(BJ)": [4.8, 7.0, 8.5], "spread": [4.1, 3.4, 2.8]}}, "log10_share_of_sites_taken_if_it_did_not_react": {"r²SCAN+rVV10": [-1.6, -3.7, -5.1], "rev-vdW-DF2": [-3.6, -5.3, -6.5], "optB88-vdW": [-0.1, -2.0, -3.6], "HSE06-D3(BJ)": [-0.7, -2.9, -4.4], "spread": [3.5, 3.3, 2.9]}}, "reactions": [{"equation": "Mo(C₆H₆)₂ → Mo(C₆H₆)* + C₆H₆"}]}, "notes_on_the_results": {"doubts": ["The relaxation of the free precursor ran out of steps, with a largest force of 0.04 eV/Å."]}}, "run_times": ["annealing of the layer with the learned potential PET-MAD and D3(BJ), 2 runs (135 to 147 atoms): 353 to 649 s each on 16 vCPUs (AMD EPYC, Intel Xeon).", "search for the precursor's poses on the layer with the learned potential PET-MAD and D3(BJ), 2 runs (160 to 172 atoms): 715 to 907 s each on 16 vCPUs (AMD EPYC).", "search for the precursor's reaction in the layer with the learned potential PET-MAD and D3(BJ), 2 runs (160 to 172 atoms): 2,696 to 2,982 s each on 16 vCPUs (AMD EPYC).", "r²SCAN+rVV10 relaxation of a molecule in the DFT code, with the learned potential PET-MAD choosing the steps, 3 runs (12 to 25 atoms): 25 to 354 s each on 8 vCPUs (AMD EPYC).", "r²SCAN+rVV10 single point of a molecule in the DFT code, with a search for lower electronic states, 2 runs (12 to 25 atoms): 31 to 70 s each on 8 vCPUs (AMD EPYC).", "r²SCAN+rVV10 relaxation, with the learned potential PET-MAD choosing the steps, 14 runs (135 to 172 atoms): 26 to 360 s each on 16 vCPUs (AMD EPYC, Intel Xeon).", "anneals by molecular dynamics, and relaxations with a learned potential, and not DFT, 4 runs (160 to 172 atoms): 144 to 190 s each on one shared H100.", "r²SCAN+rVV10 single point, with a search for lower electronic states, 9 runs (135 to 172 atoms): 55 to 1,125 s each on 16 vCPUs (AMD EPYC, Intel Xeon).", "r²SCAN+rVV10 search for a saddle in the DFT code, with the learned potential PET-MAD choosing the steps, 3 runs (160 to 172 atoms): 477 to 843 s each on 16 vCPUs (AMD EPYC, Intel Xeon).", "rev-vdW-DF2 single point, with a search for lower electronic states, 2 runs (135 to 147 atoms): 52 to 55 s each on 16 vCPUs (AMD EPYC).", "optB88-vdW single point, with a search for lower electronic states, 2 runs (135 to 147 atoms): 46 to 55 s each on 16 vCPUs (AMD EPYC).", "HSE06-D3(BJ) single point, with a search for lower electronic states, 2 runs (135 to 147 atoms): 12 to 15 s each on one H200.", "rev-vdW-DF2 single point of a molecule in the DFT code, with a search for lower electronic states, 2 runs (12 to 25 atoms): 19 to 34 s each on 8 vCPUs (AMD EPYC, Intel Xeon).", "optB88-vdW single point of a molecule in the DFT code, with a search for lower electronic states, 2 runs (12 to 25 atoms): 17 to 50 s each on 8 vCPUs (AMD EPYC).", "HSE06-D3(BJ) single point of a molecule in the DFT code, with a search for lower electronic states (25 atoms): 10 s on one H200.", "HSE06-D3(BJ) single point of a molecule in the DFT code, with a search for lower electronic states (12 atoms): 25 s on 8 vCPUs (AMD EPYC).", "rev-vdW-DF2 single points on 4 structures in the DFT code, with a search for lower electronic states (172 atoms): 165 s on 16 vCPUs (AMD EPYC).", "optB88-vdW single points on 4 structures in the DFT code, with a search for lower electronic states (172 atoms): 304 s on 16 vCPUs (AMD EPYC).", "HSE06-D3(BJ) single points on 4 structures in the DFT code, with a search for lower electronic states (172 atoms): 2,249 s on 16 vCPUs (Intel Xeon).", "rev-vdW-DF2 single points on 3 structures in the DFT code, with a search for lower electronic states (160 atoms): 144 s on 16 vCPUs (AMD EPYC).", "optB88-vdW single points on 3 structures in the DFT code, with a search for lower electronic states (160 atoms): 239 s on 16 vCPUs (Intel Xeon).", "HSE06-D3(BJ) single points on 3 structures in the DFT code, with a search for lower electronic states (160 atoms): 555 s on 16 vCPUs (AMD EPYC)."]}